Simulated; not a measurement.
{"film": "amorphous In–Ga–Zn oxide (In:Ga:Zn = 1:3:6)", "defect": "two H in an oxygen vacancy", "method": "Plane-wave PAW DFT in VASP 6.6.1, with the potentials In_d, Ga_d_GW, Zn, O and H, at 450 eV, in a periodic amorphous cell of about 72 metal atoms, made self-consistent at the one k-point (¼, ¼, ¼). Each run begins with a rough one in PBEsol, which in a charged cell gives a BRMIX warning, as it starts from neutral atoms. Every run is a single point at a structure that r²SCAN relaxed in our DFT code, in a cell that a learned potential had quenched. A defect's structure is a minimum from a search about one site. It needn't be the lowest there, nor its charge the stable one. The cell has one defect for about 100 O, and a uniform background cancels any charge. Its O are matched to the perfect film's by the least movement, which also names any vacant site, and a distance from the defect is from the nearest of that site and its H. r²SCAN and LAK are meta-GGAs, and HSE06 is a screened hybrid. A shift is a core electron's binding energy, as XPS sees it, less its element's mean in the perfect cell. An initial-state shift has no hole, and is that of the depth of r²SCAN's 1s level, for the metals too. A shift with the hole comes from the cost in total energy of taking an electron from one atom's O 1s, In 3d, Ga 2p or Zn 2p shell and out of the cell, while the valence electrons relax, without spin, and the atoms and the other core electrons are held. That cost less the 1s level's depth is set against its mean over eight O, or two atoms of that metal, drawn at random from the perfect cell, and the difference is added to the initial-state shift. A defect's cell is aligned with the perfect one on the levels of the half of the atoms that lie furthest from the defect. The atoms described are any hydroxyl's O, the nearest metal to any H on metal and, where electrons are trapped, the nearby metal or pair of metals whose spheres gain most s electrons in r²SCAN. Beside an H, those must also match the metals that hold the electrons in our DFT code. If that leaves no O or no metal, the most changed one is added, which is that within 4 Å whose 1s level the defect moves most, up or down. In, Ga and Zn count as bonded to O within 2.65, 2.35 and 2.5 Å, and to H within 2.45, 2.2 and 2.25, and H to O within 1.3.", "film's_making": "The film is modelled by 8 cubic, periodic and stoichiometric cells of 154 atoms, with no surface and no hydrogen of their own. A learned potential cooled each from a melt, at 10 K/ps from 1,900 to 700 K, at no pressure. r²SCAN relaxed the cells to zero pressure, though a cube keeps a shear stress of about 1 GPa, and aged them: it put a vacancy (neutral, and +2) or a proton at each O, or a hydride beside each metal atom, relaxed, undid that and relaxed again, and kept any form that was over 0.04 eV lower with no O–O or metal–metal bond. A wider search can still find lower ones. A sputtered or ALD film isn't made so, and its structure may differ.", "known_errors": "An initial-state shift can have the wrong sign beside a defect: in our first 450 or so defects, r²SCAN's hole added 0.4 to 1.0 eV at a hydroxyl, and took 0.3 to 1.0 eV from a metal with trapped electrons, 0.2 ± 0.1 from a hydride's metal and 0.1 ± 0.2 from an O beside a vacancy. Beside a charged defect that was alone, with no free carriers, the shifts would be roughly 0.2 eV higher for each positive charge and lower for each negative one, which can be 100% of them, and that isn't added. The few drawn atoms leave the zero of the shifts with a hole unsure by about 0.04 eV, or 8% of a shift of 0.5 eV. In five defects' cells, a cutoff of 600 eV or four k-points moved r²SCAN's shifts by at most 0.01 eV, or 2% of their mean size. Between gases, such shifts were within about 5% of those of PySCF with all electrons, though each metal had only two or three gases. No larger cell was tried, and no second code has repeated a film.", "lab_check": "Against hydroxyls' measured O 1s shifts in eight crystalline hydroxides and oxyhydroxides, r²SCAN's were 14% (0.16 eV) off on average, mostly too small, which passes our bar of 25%. LAK's and HSE06's were 12% off. In amorphous InGaZnO₄, ZnGa₂O₄ and ZnAl₂O₄, seven separations of O 1s from a metal's line, less the same in that metal's own oxide, were 92% (0.23 eV) off in r²SCAN, which misses that bar, though the sources themselves scatter by 0.1 to 0.3 eV. The shifts of metal–metal bonds in GaSe and InSe had the right sign and were 33% too small, but are too few for a test. No shift at a vacancy or a hydride was checked.", "series": "XPS shifts: pairs of H in oxygen vacancies in amorphous In–Ga–Zn oxide (In:Ga:Zn = 1:3:6)", "cell": {"name": "cell 8, site 103", "atoms_with_no_defect": "In7 Ga21 Zn42 O84", "side_Å": 12.48, "film's_density_g/cm³": 5.44}, "charge": "0", "hydrogen_is": "two H on metals", "metals_about_the_vacant_site_in_the_perfect_film": "Ga2Zn", "atoms_within_4_Å_of_the_defect_or_described_below,_by_their_numbers_in_this_cell,_xyz_in_Å": "the vacant site: -1.79 0.03 -0.02; H 153: 0.00 0.00 0.00; H 154: -2.34 -0.11 -0.08; Ga 26: 0.37 0.93 -1.25; Ga 16: -2.37 -1.44 0.92; Ga 19: -2.55 0.04 -1.75; Zn 40: -0.25 1.34 1.37; Ga 10: 0.91 -1.33 1.92; O 151: -2.00 1.57 1.94; O 86: 0.21 2.53 -0.22; O 115: -0.75 -2.06 1.41; O 77: -0.97 0.60 -2.47; O 129: 0.85 0.39 2.54; O 132: 2.25 -1.40 0.70; O 133: -4.07 1.09 -1.87; O 120: -3.38 -2.71 0.14; O 82: -3.02 -1.58 -2.39; O 102: -3.13 -1.07 2.51; O 89: 2.00 0.66 -1.98; Zn 53: -3.76 2.18 1.27; O 100: -5.14 0.92 1.10; Ga 24: -4.34 -2.78 -1.46; Zn 33: -5.69 1.20 -0.72; O 113: -3.09 3.50 0.01; Zn 49: 2.07 -0.96 -3.17; Ga 12: 1.75 3.49 0.26; O 103: 1.83 -2.65 -2.25; Zn 55: -3.63 3.21 -1.81", "atoms": [{"line": "O 1s of atom 115", "is": "the most changed O within 4 Å", "neighbours_(and_how_many_O_each_metal_has)": "Ga at 1.81 Å (3 O), Ga at 1.88 Å (4 O), Zn at 1.98 Å (4 O)", "from_the_defect_Å": 2.61, "in_the_perfect_film": "Ga at 1.82 Å (4 O), Ga at 1.87 Å (4 O), Zn at 1.94 Å (4 O)", "moved_from_there_Å": 0.24, "initial-state_shift_in_r²SCAN_eV": 0.11, "of_which_the_change_from_the_perfect_film_eV": 0.29, "shift_with_the_hole_eV": {"r²SCAN": 0.26, "LAK": 0.27, "HSE06": 0.29}}, {"line": "Ga 2p of atom 26", "is": "the nearest metal to an H on metal", "neighbours": "O at 1.80, 1.84 and 1.91 Å; H at 1.60 Å; nearest metal Zn at 2.72 Å", "from_the_defect_Å": 1.6, "in_the_perfect_film": "O at 1.82, 1.84, 1.86 and 1.90 Å; nearest metal Zn at 2.95 Å", "moved_from_there_Å": 1.06, "initial-state_shift_in_r²SCAN_eV": 0.58, "of_which_the_change_from_the_perfect_film_eV": 0.04, "shift_with_the_hole_eV": {"r²SCAN": 0.47, "LAK": 0.45, "HSE06": 0.48}}, {"line": "Ga 2p of atom 16", "is": "the nearest metal to an H on metal", "neighbours": "O at 1.80, 1.80 and 1.81 Å; H at 1.67 Å; nearest metal Ga at 3.05 Å", "from_the_defect_Å": 1.67, "in_the_perfect_film": "O at 1.81, 1.82, 1.83 and 1.83 Å; nearest metal Ga at 3.08 Å", "moved_from_there_Å": 0.12, "initial-state_shift_in_r²SCAN_eV": 0.28, "of_which_the_change_from_the_perfect_film_eV": 0.75, "shift_with_the_hole_eV": {"r²SCAN": 0.12, "LAK": 0.08, "HSE06": 0.14}}], "other_atoms_within_4_Å": {"columns": "the atom (and its neighbours), its distance from the defect in Å, its initial-state shift in r²SCAN, and the change in that from the perfect film, in eV", "rows": ["Ga 19 (3 O and 1 H, was 4 O) 1.68 0.75 0.68", "Zn 40 (3 O and 1 H, was 4 O) 1.93 0.59 0.73", "Ga 10 (4 O) 2.50 -0.42 0.11", "O 151 (GaZn2) 2.51 -0.27 0.22", "O 86 (Ga2Zn2) 2.55 0.98 -0.17", "O 77 (Ga2Zn) 2.65 0.64 0.25", "O 129 (GaZn2) 2.71 -0.19 -0.01", "O 132 (In2Ga) 2.74 -0.48 0.03", "O 133 (GaZn3) 2.77 0.58 0.19", "O 120 (Ga2Zn) 2.81 0.00 0.07", "O 82 (InGa2Zn) 2.83 -0.11 0.08", "O 102 (InGaZn) 2.88 -0.13 0.07", "O 89 (Ga2Zn) 2.89 0.34 0.02", "Zn 53 (4 O) 3.02 -0.29 -0.06", "O 100 (Zn3) 3.21 -0.67 -0.02", "Ga 24 (5 O) 3.61 -0.06 0.02", "Zn 33 (4 O) 3.66 -0.31 -0.01", "O 113 (Zn4) 3.69 0.34 0.16", "Zn 49 (4 O) 3.91 0.20 -0.06", "Ga 12 (4 O) 3.92 0.58 -0.08", "O 103 (InZn3) 3.93 -0.31 -0.02", "Zn 55 (4 O) 3.96 0.22 0.05"]}, "initial-state_shifts_in_r²SCAN_of_the_cell's_83_O": {"mean_change_from_the_perfect_film_of_the_14_within_4_Å_eV": 0.08, "greatest_eV": {"here": 0.98, "at_the_same_sites_in_the_perfect_film": 1.15}, "number_over_+0.8_eV": {"here": 1, "at_the_same_sites_in_the_perfect_film": 1}}, "mean_seconds_for_one_hole_on_16_vCPUs,_with_the_last_two_starting_from_r²SCAN's_orbitals": {"the start in PBEsol": 232, "r²SCAN": 297, "LAK": 355, "HSE06": 2301}, "run_times": ["r²SCAN ground state, with core levels and field gradients, in VASP, 2 runs (154 to 155 atoms): 494 to 578 s each on 16 vCPUs (AMD EPYC).", "single points with a core hole in r²SCAN, then LAK, then HSE06, in VASP, 3 runs (155 atoms): 2,477 to 4,099 s each on 16 vCPUs (AMD EPYC, Intel Xeon).", "LAK ground state, with core levels and field gradients, in VASP (155 atoms): 734 s on 16 vCPUs (Intel Xeon).", "HSE06 ground state, with core levels and field gradients, in VASP (155 atoms): 2,859 s on 16 vCPUs (AMD EPYC)."]}